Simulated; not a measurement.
{"material": "amorphous Sc₀.₈Ho₀.₂O₁.₀₉N₀.₂₇ on monolayer WSe₂", "family": "amorphous insulators on monolayer channels", "design": {"channel": "WSe2", "host": "Sc", "guest": "Ho", "share": 0.2, "nitrogen": 0.2}, "what": "one periodic stack of amorphous Sc₀.₈Ho₀.₂O₁.₀₉N₀.₂₇ and monolayer WSe₂, with two interfaces", "formula": "Ho11Sc43W12H8N16O61Se24", "method": "A stack is periodic, with one perfect trigonal prismatic sheet of 12 formula units between the two faces of a film of the insulator. The film was melted and quenched alone by the learned potential PET-MAD, with every mass set to 25 u, and four hydrogens on each face, which extra anions balance (two H₂O in an oxide). Restraints kept it within 21 Å, the anions apart, and each hydrogen on an anion near its face. That potential, with D3's dispersion, laid the sheet on the film and set the stack's height. Then r²SCAN+rVV10 relaxed its atoms for up to about eight steps at Γ, and r²SCAN at one other k-point lined up the sheet and the film's middle by the potentials at their atoms. The insulator's edges are medians over 6 cells of the glass alone, which PET-MAD quenched and r²SCAN relaxed. They are from PBE0 with 1/ε∞ of exact exchange, in one snapshot of PET-MAD's zero-point and 300 K vibrations. The sheet is cut from the 2H crystal, as r²SCAN+rVV10 relaxes that. Its edges are the free sheet's in HSE06, each moved as spin–orbit coupling moves r²SCAN's. The code is our DFT code, but for the crystal, the spin–orbit shifts and the glass's ε∞, which are VASP's.", "check_against_measurements": {"summary": "This method failed its check, against 20 barriers for holes by photoemission on MoS₂ and WS₂ of one or more layers. A change of insulator was 1.31 eV off (root mean square), where 0.5 was allowed and predicting no change gives 1.28. The values were 1.0 eV off, and the worst, one each of TiO₂ and ZnO, 2.5 eV. Three changes of channel on silica were 0.95 eV off, against 0.57. Six conduction edges by internal photoemission were from 0.4 eV too low to 1.4 eV too high. These figures are from before hydrogen was tethered to the anions in the melt. The channel's gap, which the barrier for electrons subtracts, is unchecked, as are the density, the permittivity and the bonds.", "properties": {}}, "known_limit": "Where our DFT code holds a lanthanide's 4f shell in the core, it uses pslibrary's PAW files with an added f projector. That projector was set by agreement with VASP, so a repeat in VASP isn't wholly independent.", "caveats": ["The barriers rest on the dipoles of the film's faces, which the potential and the assumed amount of hydrogen set, and the standard errors leave that out. The potential feels no long-range field, and nothing keeps a film unpolarised. So a stack's barriers are for the film's middle, between faces whose own can differ by 2 eV. An insulator that is grown on a sheet may meet it quite differently, and its screening of the sheet's gap isn't included.", "A stack has a gap if r²SCAN gives it over 0.3 eV at its one k-point. The others are averaged in, and the mean is unsound if they are the majority.", "The learned potential treated Ho as Y. DFT has Ho with its 4f shell in the core, so the edges leave out any 4f levels.", "By our own rule, a cell is partly crystallised if its cations' strongest Bragg peak is over half a perfect crystal's. Glassy ones have 0.15 to 0.4 of it, and some lie between.", "The hybrid's gaps of these glasses can miss those of real films by about 2 eV either way. Silica's is 9.9 eV against a measured 8.9 (Afanas'ev and Stesmans, 2000).", "The quick quench leaves defects in some films, such as molecules of water, or silicon with under four anions."], "this_stack": {"electron_barrier_ev": 2.451, "hole_barrier_ev": 0.233, "r2scan_gap_at_one_k_point_ev": 0.844}, "mean_of_all_stacks": {"electron_barrier_ev": 2.282, "hole_barrier_ev": 0.401, "percent_with_a_gap": 100.0}, "partly_crystallised": false, "strongest_bragg_peak_of_the_cations": 0.241, "closest_pair_across_without_hydrogen": {"atoms": "Se–O", "angstrom": 3.16}, "hydrogens_on_no_anion": 0, "oxygens_with_two_or_more_hydrogens": 0, "quench_ps": 14.4, "structure_from_learned_potential": {"lattice_angstrom": [[11.424, 0.0, 0.0], [-5.712, 9.894, 0.0], [0.0, 0.0, 24.228]], "sites_fractional": [["W", 0.1792, 0.6515, 0.0603], ["Se", 0.8456, 0.3189, 0.9917], ["Se", 0.8459, 0.3187, 0.1295], ["W", 0.3487, 0.9866, 0.0602], ["Se", 0.0095, 0.649, 0.9932], ["Se", 0.0123, 0.6521, 0.1289], ["W", 0.1799, 0.1527, 0.0602], ["Se", 0.8448, 0.8178, 0.9913], ["Se", 0.8456, 0.8185, 0.1292], ["W", 0.3459, 0.4862, 0.0608], ["Se", 0.0134, 0.1535, 0.9919], ["Se", 0.0141, 0.1534, 0.1281], ["W", 0.5113, 0.8169, 0.06], ["Se", 0.1798, 0.4852, 0.9913], ["Se", 0.1791, 0.4862, 0.1293], ["W", 0.5135, 0.3192, 0.0615], ["Se", 0.1796, 0.9847, 0.9918], ["Se", 0.1804, 0.9842, 0.1269], ["W", 0.6786, 0.652, 0.0605], ["Se", 0.3477, 0.3192, 0.9936], ["Se", 0.3452, 0.3185, 0.1295], ["W", 0.8472, 0.9848, 0.0603], ["Se", 0.5122, 0.6509, 0.9913], ["Se", 0.5123, 0.6524, 0.1294], ["W", 0.6792, 0.154, 0.0606], ["Se", 0.3462, 0.819, 0.9913], ["Se", 0.3457, 0.8184, 0.1288], ["W", 0.8436, 0.4838, 0.061], ["Se", 0.5135, 0.1547, 0.9919], ["Se", 0.5131, 0.152, 0.1302], ["W", 0.0102, 0.8173, 0.0601], ["Se", 0.6783, 0.4851, 0.9919], ["Se", 0.6791, 0.4865, 0.1299], ["W", 0.0129, 0.3203, 0.0604], ["Se", 0.6806, 0.9856, 0.9929], ["Se", 0.678, 0.9848, 0.1277], ["O", 0.6775, 0.8214, 0.3211], ["Sc", 0.7478, 0.1667, 0.2931], ["O", 0.3796, 0.1623, 0.556], ["Ho", 0.9863, 0.0471, 0.5428], ["O", 0.129, 0.4561, 0.4675], ["Sc", 0.2323, 0.0161, 0.6139], ["O", 0.5088, 0.7878, 0.6152], ["O", 0.5815, 0.0495, 0.877], ["Sc", 0.6945, 0.9587, 0.6145], ["Ho", 0.6948, 0.7977, 0.4877], ["Sc", 0.36, 0.8473, 0.6327], ["Sc", 0.4711, 0.8588, 0.7621], ["O", 0.4724, 0.6888, 0.5051], ["N", 0.1541, 0.7699, 0.6305], ["N", 0.7525, 0.2926, 0.725], ["O", 0.0473, 0.7452, 0.3846], ["O", 0.5318, 0.5612, 0.6337], ["O", 0.8933, 0.0858, 0.6693], ["N", 0.874, 0.656, 0.6226], ["Sc", 0.0957, 0.1543, 0.6873], ["O", 0.1335, 0.7688, 0.8762], ["Sc", 0.0264, 0.7226, 0.5624], ["N", 0.4513, 0.5457, 0.7441], ["O", 0.735, 0.8165, 0.6729], ["Sc", 0.6385, 0.1628, 0.5286], ["Sc", 0.394, 0.5632, 0.8218], ["O", 0.5763, 0.5682, 0.8434], ["N", 0.0787, 0.5131, 0.3575], ["O", 0.8055, 0.2501, 0.4768], ["N", 0.0243, 0.0027, 0.3519], ["N", 0.4957, 0.0546, 0.456], ["Sc", 0.3375, 0.522, 0.4591], ["O", 0.2632, 0.3464, 0.4089], ["O", 0.8744, 0.6567, 0.8216], ["O", 0.8012, 0.7323, 0.4283], ["Sc", 0.6877, 0.1085, 0.4166], ["Sc", 0.8114, 0.4685, 0.7838], ["O", 0.2316, 0.0153, 0.4226], ["Ho", 0.9837, 0.7721, 0.7005], ["O", 0.6408, 0.9767, 0.5323], ["Sc", 0.542, 0.7146, 0.6917], ["Sc", 0.8286, 0.9625, 0.3822], ["Sc", 0.794, 0.9691, 0.74], ["Sc", 0.5049, 0.371, 0.8297], ["Sc", 0.5005, 0.4179, 0.7002], ["O", 0.3271, 0.7113, 0.4304], ["N", 0.7094, 0.5382, 0.7282], ["Sc", 0.0978, 0.5773, 0.6538], ["O", 0.6094, 0.9698, 0.6962], ["N", 0.7196, 0.4599, 0.3794], ["O", 0.6439, 0.3437, 0.5219], ["O", 0.7541, 0.3395, 0.2802], ["O", 0.2797, 0.3296, 0.6709], ["O", 0.143, 0.8325, 0.7708], ["Ho", 0.9046, 0.5263, 0.3223], ["Sc", 0.9689, 0.3974, 0.5218], ["Sc", 0.7842, 0.4644, 0.6633], ["O", 0.3478, 0.849, 0.3356], ["Sc", 0.2665, 0.4824, 0.7082], ["N", 0.8589, 0.1498, 0.3552], ["O", 0.595, 0.1264, 0.3451], ["Sc", 0.985, 0.3074, 0.7725], ["Sc", 0.2204, 0.6624, 0.3046], ["O", 0.1672, 0.2812, 0.3133], ["N", 0.9796, 0.5863, 0.4953], ["N", 0.004, 0.2574, 0.5661], ["Sc", 0.0202, 0.8474, 0.8292], ["O", 0.6571, 0.3307, 0.8339], ["Sc", 0.0104, 0.1138, 0.2877], ["O", 0.936, 0.4466, 0.6084], ["Sc", 0.9038, 0.2614, 0.6372], ["Sc", 0.3102, 0.0181, 0.5003], ["Sc", 0.3582, 0.4535, 0.3301], ["O", 0.9182, 0.9884, 0.4581], ["O", 0.838, 0.0873, 0.243], ["O", 0.147, 0.1375, 0.603], ["Sc", 0.5863, 0.3155, 0.3275], ["Sc", 0.5132, 0.3658, 0.5647], ["O", 0.819, 0.1228, 0.7929], ["Sc", 0.5951, 0.1511, 0.6757], ["Sc", 0.466, 0.8662, 0.4889], ["O", 0.3466, 0.8869, 0.5457], ["Sc", 0.019, 0.874, 0.4388], ["O", 0.0673, 0.9993, 0.242], ["O", 0.9889, 0.579, 0.7199], ["O", 0.1287, 0.9984, 0.6885], ["N", 0.6344, 0.9055, 0.4189], ["O", 0.4809, 0.5942, 0.3944], ["O", 0.3794, 0.1686, 0.3399], ["Sc", 0.1195, 0.6292, 0.4305], ["O", 0.796, 0.8786, 0.5681], ["O", 0.9549, 0.434, 0.8182], ["N", 0.0945, 0.9141, 0.5249], ["O", 0.5857, 0.3418, 0.639], ["O", 0.3691, 0.6203, 0.3017], ["O", 0.6571, 0.5964, 0.5306], ["Sc", 0.7126, 0.6757, 0.7847], ["O", 0.8932, 0.8658, 0.7684], ["Ho", 0.1313, 0.6357, 0.799], ["O", 0.5185, 0.4468, 0.306], ["Sc", 0.2217, 0.1606, 0.3766], ["Ho", 0.0543, 0.3255, 0.3906], ["O", 0.0572, 0.3628, 0.6924], ["O", 0.7029, 0.1556, 0.6092], ["O", 0.3396, 0.716, 0.7069], ["Sc", 0.6719, 0.1734, 0.8043], ["O", 0.8481, 0.6948, 0.2913], ["O", 0.0041, 0.9993, 0.8755], ["O", 0.0894, 0.1875, 0.7697], ["Ho", 0.7661, 0.5227, 0.4702], ["Sc", 0.7313, 0.6953, 0.6071], ["O", 0.355, 0.7553, 0.8288], ["O", 0.6169, 0.8072, 0.7726], ["N", 0.3187, 0.3615, 0.8606], ["O", 0.2469, 0.0483, 0.8385], ["O", 0.4702, 0.0276, 0.7852], ["Sc", 0.429, 0.6058, 0.5785], ["Sc", 0.3999, 0.0207, 0.3781], ["O", 0.3521, 0.4221, 0.5352], ["Ho", 0.3035, 0.0489, 0.7449], ["Sc", 0.4788, 0.7684, 0.3673], ["Ho", 0.6733, 0.6219, 0.3547], ["N", 0.3882, 0.0266, 0.6636], ["Sc", 0.1679, 0.1706, 0.8399], ["Ho", 0.0724, 0.8543, 0.304], ["O", 0.0795, 0.6836, 0.2678], ["O", 0.1992, 0.4858, 0.7853], ["O", 0.4245, 0.27, 0.7594], ["Ho", 0.357, 0.9381, 0.8671], ["O", 0.2495, 0.5346, 0.6188], ["Sc", 0.1991, 0.335, 0.5909], ["H", 0.828, 0.6859, 0.2524], ["H", 0.6898, 0.8275, 0.2817], ["H", 0.8261, 0.0679, 0.204], ["H", 0.0976, 0.0114, 0.2041], ["H", 0.3325, 0.3837, 0.9018], ["H", 0.6346, 0.0523, 0.9083], ["H", 0.9166, 0.9925, 0.8767], ["H", 0.0903, 0.7183, 0.9094]]}, "structure_after_r2scan": {"lattice_angstrom": [[11.424, 0.0, 0.0], [-5.712, 9.894, 0.0], [0.0, 0.0, 24.228]], "sites_fractional": [["W", 0.1294, 0.5908, 0.0556], ["Se", 0.7955, 0.2569, 0.9859], ["Se", 0.7957, 0.2583, 0.1244], ["W", 0.2963, 0.9237, 0.0561], ["Se", 0.9623, 0.5899, 0.9863], ["Se", 0.9618, 0.5893, 0.1244], ["W", 0.1298, 0.0911, 0.0559], ["Se", 0.796, 0.7571, 0.9862], ["Se", 0.7966, 0.7566, 0.125], ["W", 0.2959, 0.4236, 0.0559], ["Se", 0.9624, 0.091, 0.9869], ["Se", 0.9634, 0.0921, 0.1237], ["W", 0.4631, 0.7565, 0.0567], ["Se", 0.13, 0.4242, 0.9863], ["Se", 0.1291, 0.4244, 0.1246], ["W", 0.4619, 0.2579, 0.056], ["Se", 0.1295, 0.9253, 0.9872], ["Se", 0.1291, 0.9219, 0.1241], ["W", 0.6298, 0.5907, 0.0557], ["Se", 0.2948, 0.2561, 0.9869], ["Se", 0.2959, 0.2574, 0.1253], ["W", 0.7968, 0.9232, 0.0561], ["Se", 0.4629, 0.591, 0.9871], ["Se", 0.4631, 0.5895, 0.1253], ["W", 0.63, 0.0909, 0.0556], ["Se", 0.2989, 0.758, 0.9872], ["Se", 0.2956, 0.7566, 0.1252], ["W", 0.7952, 0.4234, 0.055], ["Se", 0.4623, 0.0912, 0.9873], ["Se", 0.4632, 0.0911, 0.1247], ["W", 0.962, 0.7561, 0.0554], ["Se", 0.628, 0.4239, 0.9861], ["Se", 0.6299, 0.4242, 0.1247], ["W", 0.9623, 0.2585, 0.0553], ["Se", 0.6301, 0.9223, 0.988], ["Se", 0.6301, 0.9243, 0.1251], ["O", 0.6856, 0.8332, 0.324], ["Sc", 0.7591, 0.186, 0.2967], ["O", 0.4044, 0.1729, 0.557], ["Ho", 0.9992, 0.0624, 0.5461], ["O", 0.1333, 0.4675, 0.4697], ["Sc", 0.2479, 0.0263, 0.6134], ["O", 0.5265, 0.7989, 0.6176], ["O", 0.6009, 0.0636, 0.8792], ["Sc", 0.7044, 0.9769, 0.614], ["Ho", 0.7052, 0.8169, 0.4921], ["Sc", 0.367, 0.8501, 0.6317], ["Sc", 0.4894, 0.8787, 0.7595], ["O", 0.4819, 0.7025, 0.5066], ["N", 0.1619, 0.7821, 0.6328], ["N", 0.7718, 0.305, 0.7272], ["O", 0.0517, 0.7565, 0.3858], ["O", 0.5467, 0.5702, 0.6357], ["O", 0.9111, 0.1015, 0.6705], ["N", 0.8819, 0.6659, 0.6277], ["Sc", 0.1137, 0.1679, 0.6872], ["O", 0.1533, 0.786, 0.8769], ["Sc", 0.0323, 0.7328, 0.5649], ["N", 0.463, 0.5561, 0.7455], ["O", 0.7528, 0.8189, 0.6808], ["Sc", 0.6353, 0.1755, 0.5313], ["Sc", 0.4217, 0.5959, 0.8218], ["O", 0.6075, 0.6086, 0.8448], ["N", 0.0825, 0.5243, 0.3601], ["O", 0.8062, 0.2594, 0.4807], ["N", 0.0306, 0.0143, 0.3551], ["N", 0.5022, 0.0683, 0.4573], ["Sc", 0.3446, 0.5366, 0.4605], ["O", 0.2694, 0.3606, 0.4109], ["O", 0.9025, 0.6849, 0.8205], ["O", 0.8067, 0.7515, 0.4297], ["Sc", 0.6955, 0.1229, 0.4195], ["Sc", 0.8339, 0.4912, 0.7904], ["O", 0.2383, 0.028, 0.4238], ["Ho", 0.0077, 0.7917, 0.7009], ["O", 0.644, 0.9869, 0.5344], ["Sc", 0.558, 0.7256, 0.6936], ["Sc", 0.8348, 0.9723, 0.3864], ["Sc", 0.8104, 0.9871, 0.7408], ["Sc", 0.544, 0.4159, 0.8194], ["Sc", 0.4969, 0.4215, 0.7003], ["O", 0.3332, 0.7197, 0.4314], ["N", 0.6975, 0.5262, 0.7413], ["Sc", 0.1011, 0.5831, 0.6547], ["O", 0.6331, 0.9872, 0.6971], ["N", 0.7266, 0.4751, 0.3828], ["O", 0.6574, 0.3651, 0.525], ["O", 0.7657, 0.3589, 0.2833], ["O", 0.2918, 0.3497, 0.6699], ["O", 0.1656, 0.8493, 0.7695], ["Ho", 0.9121, 0.5433, 0.326], ["Sc", 0.9699, 0.4063, 0.524], ["Sc", 0.7902, 0.4762, 0.6716], ["O", 0.3599, 0.8636, 0.3384], ["Sc", 0.2779, 0.5008, 0.7108], ["N", 0.8684, 0.1628, 0.358], ["O", 0.6045, 0.1437, 0.3473], ["Sc", 0.0017, 0.3262, 0.7738], ["Sc", 0.2258, 0.6775, 0.3088], ["O", 0.1722, 0.2916, 0.3163], ["N", 0.984, 0.5989, 0.4972], ["N", 0.0127, 0.2699, 0.5684], ["Sc", 0.0513, 0.8825, 0.8285], ["O", 0.6726, 0.3488, 0.8357], ["Sc", 0.0131, 0.1258, 0.2918], ["O", 0.9411, 0.4575, 0.6099], ["Sc", 0.9133, 0.2754, 0.6401], ["Sc", 0.318, 0.0285, 0.5006], ["Sc", 0.3659, 0.4669, 0.3313], ["O", 0.9266, 0.0022, 0.4623], ["O", 0.8441, 0.1043, 0.2444], ["O", 0.1682, 0.1558, 0.6027], ["Sc", 0.5954, 0.3327, 0.3292], ["Sc", 0.5234, 0.3779, 0.5684], ["O", 0.8379, 0.1387, 0.7957], ["Sc", 0.6099, 0.1638, 0.6776], ["Sc", 0.4725, 0.8766, 0.4892], ["O", 0.3521, 0.8966, 0.5463], ["Sc", 0.027, 0.8891, 0.441], ["O", 0.0683, 0.0101, 0.2435], ["O", 0.9965, 0.5935, 0.7229], ["O", 0.1503, 0.0149, 0.6886], ["N", 0.6405, 0.9181, 0.4217], ["O", 0.4869, 0.6058, 0.3952], ["O", 0.3881, 0.1865, 0.3417], ["Sc", 0.1247, 0.6404, 0.4334], ["O", 0.8094, 0.8976, 0.5722], ["O", 0.9753, 0.453, 0.8226], ["N", 0.1034, 0.9267, 0.5276], ["O", 0.5936, 0.3489, 0.644], ["O", 0.3715, 0.6311, 0.3032], ["O", 0.6703, 0.6202, 0.5327], ["Sc", 0.7395, 0.7031, 0.7849], ["O", 0.9213, 0.8943, 0.7689], ["Ho", 0.1481, 0.6543, 0.8001], ["O", 0.5296, 0.4651, 0.3071], ["Sc", 0.2289, 0.1752, 0.3784], ["Ho", 0.0631, 0.3402, 0.3931], ["O", 0.0687, 0.3906, 0.6933], ["O", 0.7142, 0.1702, 0.6101], ["O", 0.3569, 0.7293, 0.7076], ["Sc", 0.6927, 0.1934, 0.8056], ["O", 0.8528, 0.7068, 0.2943], ["O", 0.0503, 0.0533, 0.8654], ["O", 0.1133, 0.2224, 0.7664], ["Ho", 0.773, 0.5417, 0.4729], ["Sc", 0.7453, 0.7118, 0.6098], ["O", 0.3746, 0.7773, 0.828], ["O", 0.6294, 0.823, 0.7743], ["N", 0.3592, 0.3953, 0.86], ["O", 0.2688, 0.0556, 0.8375], ["O", 0.4933, 0.0495, 0.784], ["Sc", 0.4447, 0.6178, 0.5797], ["Sc", 0.4088, 0.0372, 0.3789], ["O", 0.3656, 0.435, 0.5364], ["Ho", 0.3212, 0.0565, 0.744], ["Sc", 0.4871, 0.7819, 0.3686], ["Ho", 0.6793, 0.6357, 0.3576], ["N", 0.4048, 0.0321, 0.6634], ["Sc", 0.2289, 0.2129, 0.8263], ["Ho", 0.0709, 0.8642, 0.3062], ["O", 0.0862, 0.6986, 0.27], ["O", 0.2181, 0.5087, 0.7878], ["O", 0.4035, 0.2728, 0.7639], ["Ho", 0.3792, 0.9553, 0.8648], ["O", 0.2627, 0.5542, 0.618], ["Sc", 0.2095, 0.3521, 0.5912], ["H", 0.8285, 0.6936, 0.2558], ["H", 0.7, 0.8475, 0.2848], ["H", 0.841, 0.0925, 0.2051], ["H", 0.0881, 0.0174, 0.2047], ["H", 0.3868, 0.4197, 0.9002], ["H", 0.6571, 0.0317, 0.8949], ["H", 0.9723, 0.0615, 0.8558], ["H", 0.0969, 0.7247, 0.9053]]}, "definitions": "The barrier for holes is the channel's valence edge less the insulator's, and that for electrons is the insulator's conduction edge less the channel's. By our own rule, the glass's valence edge passes over one filled level for every 20 anions, which in oxides usually puts it 0.2 to 0.7 eV under the highest, and with nitrogen can put it further. Its conduction edge passes over up to as many empty levels that are spread over fewer than ten atoms.", "run_times": ["r²SCAN and HSE06 on the channel in our DFT code, 2 runs (3 to 12 atoms): 24 to 45 s each on 16 vCPUs (AMD EPYC, Intel Xeon).", "melt, quench and vibrations of the glass with PET-MAD, 6 runs (106 atoms): 2,029 to 2,406 s each on 4 vCPUs (AMD EPYC).", "r²SCAN relaxation of the glass in our DFT code, 6 runs (106 atoms): 216 to 1,196 s each on 16 vCPUs (AMD EPYC, Intel Xeon).", "levels of the glass in our DFT code, once with HSE06 and twice with dielectric-dependent PBE0, 6 runs (106 atoms): 260 to 444 s each on 16 vCPUs (AMD EPYC).", "melt and quench of the film with PET-MAD, 16 runs (139 atoms): 805 to 3,148 s each on 4 vCPUs (AMD EPYC, Intel Xeon).", "relaxation of the sheet on the film with PET-MAD and D3, 16 runs (175 atoms): 411 to 931 s each on 4 vCPUs (AMD EPYC).", "r²SCAN+rVV10 relaxation of the stack in our DFT code, 16 runs (175 atoms): 119 to 485 s each on 16 vCPUs (AMD EPYC, Intel Xeon)."]}